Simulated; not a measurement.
{"formula": "CaPtSi2", "space_group": "Cmcm", "property": "plasma frequency and Fermi velocity", "method": {"name": "r²SCAN", "program": "The DFT code and BoltzTraP2 26.3.1", "known_error": "In our tests on 28 metals, its plasma frequencies missed the measured ones by 13% in the median and were mostly too high, most of all in the magnets Fe and FeSn, at 1.7 and 2.6 times the measured."}, "notes": ["BoltzTraP2 interpolated the bands from 352 irreducible k-points. The sums over the Fermi surface are at 300 K, without spin–orbit coupling. The plasma frequency is Drude's, unscreened. All electrons are taken to have one mean free path λ, which isn't calculated. Correlations that make electrons heavier are left out."], "caution": "The crystal's structure or ground state is in some doubt; see the notes after the results.", "values": {"plasma_frequency_eV": 3.77, "rms_fermi_velocity_1e5_m_per_s": 5.57, "resistivity_times_mean_free_path_1e-16_ohm_m2": 21.3, "lowest_plasma_frequency_eV": 2.82, "highest_plasma_frequency_eV": 4.74, "resistivity_times_mean_free_path_along_best_axis_1e-16_ohm_m2": 14.6, "resistivity_times_mean_free_path_along_worst_axis_1e-16_ohm_m2": 30.8}, "structure": {"cell": {"a": 4.342, "b": 15.502, "c": 8.625}, "sites": [["Ca", "4a", 0, 0, 0], ["Ca", "4c", 0, 0.199, 0.25], ["Pt", "8f", 0, 0.3507, 0.4994], ["Si", "4c", 0, 0.4179, 0.25], ["Si", "4c", 0, 0.5695, 0.25], ["Si", "8f", 0, 0.1955, 0.6052]], "relaxed_in": "r²SCAN", "starting_structure": "a calculated one from the Alexandria database"}, "ground_state": {"method": "r²SCAN", "program": "dft", "energy_above_hull_meV_per_atom": 29, "magnetic_order": "none"}, "notes_on_the_results": {"notes": ["The plasma frequency is 4.74 eV along a, 3.49 along b and 2.82 along c, with a root mean square of 3.77. On their own k-mesh, these sums have 0.32 states per eV and atom at the Fermi level.", "The resistivity times λ is 14.6 × 10⁻¹⁶ Ω m² along a, 25.1 along b and 30.8 along c, with a harmonic mean of 21.3.", "The remaining notes are on the crystal's structure and ground state.", "Another structure of this formula, one from OQMD in space group Cmcm too but with its atoms arranged differently, lies 19 meV per atom below the crystal."]}, "run_times": {"this_property": ["r²SCAN single point with band energies, 5 runs (16 atoms, 162 k-points): from 10 s (bands at 64 k-points) to 29 s (bands at 144 k-points) on 16 vCPUs, summing to 98 s.", "BoltzTraP2, band interpolation and Boltzmann transport, 3 runs (16 atoms, 7 bands): from 3 s (144 irreducible k-points) to 5 s (352 irreducible k-points) on 4 vCPUs (AMD EPYC), summing to 12 s.", "Together these used 27 vCPU-minutes."]}}